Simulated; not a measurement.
{"reaction": "ZnMe(SMe) → ZnMe + SMe", "what": "Loss of SMe from (methanethiolato)(methyl)zinc as a radical, in the gas", "ligands": {"Me": "methyl", "SMe": "methanethiolato"}, "about": "Each species is calculated as one uncharged molecule in vacuum, in its lowest form found, whatever its form in a real solid, liquid or vapour. Molecules are chosen to fill series, and some have never been made.", "series": ["Loss of SMe from MMe(SMe) as a radical, in the gas", "Loss of X from ZnMeX as a radical, in the gas", "Loss of SMe from Zn(SMe)Z as a radical, in the gas"], "method": {"program": "The DFT code, in Gaussian basis sets, with all electrons and scalar relativity (X2C).", "structures": "Shapes, conformers and spins were searched with the learned potential OrbMol-v2. The lowest few of each spin were then relaxed in PBE0-D3(BJ), which also gave the harmonic vibrations. That used x2c-TZVPPall on C and H, and the energies' basis on other atoms.", "energies": "Single points on those structures, each with a search for lower electronic states, in x2c-TZVPPall (quadruple zeta from K on) with added diffuse functions, and with no counterpoise correction. Open shells are unrestricted, and so is a singlet where that lowers it. Each species has the spin that is lowest in ωB97M-V, which is the main method. ωB97M(2) is a double hybrid.", "CCSD(T)": "On restricted Hartree–Fock orbitals, in x2c-TZVPPall, plus MP2's change on going to x2c-QZVPPall with added diffuse functions. Hf to Hg instead have cc-pwCVTZ-PP and cc-pwCVQZ-PP, with core potentials. The valence is correlated, with any shells just under it, and the rest is frozen. It isn't extrapolated to a complete basis.", "thermal_terms": "An ideal gas at 1 bar, of rigid rotors with PBE0-D3(BJ)'s unscaled harmonic vibrations. The entropy of modes under about 100 cm⁻¹ is damped by Grimme's formula. Only one conformer counts, so entropies and free energies of floppy molecules are rough. All the methods share these terms, and the spin–orbit shift.", "charges_and_bond_orders": "Intrinsic charges and spin populations come from the DFT code's own form of intrinsic atomic orbitals, and bond orders are Wiberg–Mayer indices in similar orbitals.", "spin_orbit_coupling": "Only degenerate radicals' first-order lowering is counted, from their PBE0 orbitals, or for a free atom from the DFT code's built-in PBE atom."}, "check_against_measurements": "This reaction counts as unchecked, as the check had too few cases like it. On 36 measured main-group bond enthalpies (nearly all to H, halogens or alkyls, and none of them to Ga or In), ωB97M-V is off by a mean of 10 kJ/mol (3.1%), and passes the marks that were set beforehand.", "check_of_the_search": "Of 139 random reactions that were searched again, with 2.5 times the effort and other random starts, 0 of 263 species and 2 of 32 saddles came out over 4 kJ/mol lower. The largest fall in a barrier was 41 kJ/mol (13%). The reaction enthalpies moved by a mean of 0.1 kJ/mol (0.04%). That leaves out 1 whose repeat hadn't ended.", "products_less_reactants": {"enthalpy_at_298_K_kJ_per_mol": {"ωB97M-V": 327.6, "PBE0-D3(BJ)": 319.1, "r²SCAN-D4": 318.9, "ωB97M(2)": 332.1, "CCSD(T)": 337.0}, "agreement": "The 5 values agree on its sign. They span 18 kJ/mol, or 6% of ωB97M-V's.", "its_parts_kJ_per_mol": {"ωB97M-V electronic energy": 341.1, "spin–orbit shift": -2.2, "PBE0-D3(BJ) zero-point energy": -12.1, "heating to 298 K": 0.9}, "PBE0-D3(BJ)_entropy_at_298_K_J_per_mol_K": 139, "ωB97M-V_Gibbs_energy_at_1_bar_kJ_per_mol": {"298 K": 286, "500 K": 255, "700 K": 225}, "D3(BJ)_dispersion's_part_of_PBE0's_value_kJ_per_mol": 6.0}, "the_broken_bond_in_PBE0-D3(BJ)": {"ligand": "SMe", "distances_Å": {"Zn–S": 2.155}, "bond_order": 0.53, "relaxed_force_constant_N_per_m": 209, "ligand's_intrinsic_charge_e": -0.63, "ligand's_Bader_charge_e": -0.47, "electronic_energy_to_part_the_unrelaxed_fragments_kJ_per_mol": 337, "their_relaxation_afterwards_kJ_per_mol": {"the rest": -4, "the ligand": -2}}, "ceilings_on_the_rate": {"method": "A rough ceiling, as no path was searched: the equilibrium constant, times the rate at which the two products would rejoin if every collision of hard spheres 5 Å across did so, and at most kT/h. A barrier to rejoining, a change of spin or the need to line up makes the real rate lower, perhaps by powers of ten. It's the forward rate alone, in the high-pressure limit, so a small molecule at a reactor's pressure can be far slower, and a surface far faster. The rates aren't checked against measurements, and an error of 10 kJ/mol changes one 8-fold at 300 °C. The methods share their entropies, whose error can be tenfold too, and isn't in the spread.", "200 °C": {"log10_of_the_rate_per_s": {"ωB97M-V": -18.8, "PBE0-D3(BJ)": -17.9, "r²SCAN-D4": -17.8, "ωB97M(2)": -19.3, "CCSD(T)": -19.8}, "spread_across_methods_in_powers_of_ten": 2.0, "in_ωB97M-V": {"set_by": "the products' parting", "ΔH_kJ_per_mol": 327, "log10_of_the_prefactor_of_exp(−ΔH/RT)_per_s": 17.2}}, "300 °C": {"log10_of_the_rate_per_s": {"ωB97M-V": -12.5, "PBE0-D3(BJ)": -11.7, "r²SCAN-D4": -11.7, "ωB97M(2)": -12.9, "CCSD(T)": -13.3}, "spread_across_methods_in_powers_of_ten": 1.7, "in_ωB97M-V": {"set_by": "the products' parting", "ΔH_kJ_per_mol": 326, "log10_of_the_prefactor_of_exp(−ΔH/RT)_per_s": 17.2}}, "400 °C": {"log10_of_the_rate_per_s": {"ωB97M-V": -8.0, "PBE0-D3(BJ)": -7.3, "r²SCAN-D4": -7.3, "ωB97M(2)": -8.3, "CCSD(T)": -8.7}, "spread_across_methods_in_powers_of_ten": 1.4, "in_ωB97M-V": {"set_by": "the products' parting", "ΔH_kJ_per_mol": 325, "log10_of_the_prefactor_of_exp(−ΔH/RT)_per_s": 17.2}}}, "species": [{"species": "ZnMe(SMe)", "name": "(methanethiolato)(methyl)zinc", "formula": "C2H6SZn", "spin": "singlet", "starts_relaxed": {"by the learned potential": 24, "by DFT, until clearly higher": 1}, "in_PBE0-D3(BJ)": {"bonds_to_the_centre": [{"ligand": "Me", "count": 1, "distances_Å": {"Zn–C": 1.92}, "bond_order": 0.6, "relaxed_force_constant_N_per_m": 234, "ligand's_intrinsic_charge_e": -0.54}, {"ligand": "SMe", "count": 1, "distances_Å": {"Zn–S": 2.155}, "bond_order": 0.53, "relaxed_force_constant_N_per_m": 209, "ligand's_intrinsic_charge_e": -0.63}], "angles_degrees": {"C–Zn–S": [179]}, "centre's_charge_e": {"intrinsic": 1.17, "Bader": 0.83}, "dipole_moment_D": 1.77, "highest_filled_level_eV": -6.53, "orbital_gap_eV": 5.85, "zero_point_energy_kJ_per_mol": 195.1, "entropy_at_298_K_J_per_mol_K": 359, "strongest_harmonic_infrared_bands_[cm⁻¹,km/mol]": [[383, 18], [592, 37], [695, 47], [3064, 31], [3137, 15]], "atoms_Å": "Zn 0.000 0.000 0.000; C 1.380 1.275 -0.397; H 2.337 0.772 -0.547; H 1.138 1.828 -1.307; H 1.493 1.993 0.418; C -1.170 -1.933 2.120; S -1.558 -1.432 0.408; H -1.227 -1.092 2.809; H -0.191 -2.403 2.191; H -1.925 -2.664 2.406"}}, {"species": "ZnMe", "name": "methylzinc", "formula": "CH3Zn", "spin": "doublet", "⟨S²⟩_in_ωB97M-V": 0.756, "starts_relaxed": {"by the learned potential": 16, "by DFT, until clearly higher": 3}, "in_PBE0-D3(BJ)": {"bonds_to_the_centre": [{"ligand": "Me", "count": 1, "distances_Å": {"Zn–C": 2.005}, "bond_order": 0.64, "relaxed_force_constant_N_per_m": 138, "ligand's_intrinsic_charge_e": -0.57}], "centre's_charge_e": {"intrinsic": 0.57, "Bader": 0.32}, "centre's_intrinsic_spin_population": 0.57, "dipole_moment_D": 0.25, "highest_filled_level_eV": -5.12, "orbital_gap_eV": 2.98, "zero_point_energy_kJ_per_mol": 89.6, "entropy_at_298_K_J_per_mol_K": 254, "strongest_harmonic_infrared_bands_[cm⁻¹,km/mol]": [[452, 9], [1099, 5], [1432, 8], [3048, 14], [3156, 14]], "atoms_Å": "Zn 0.000 0.000 0.000; C -0.576 1.167 -1.526; H -1.552 1.592 -1.293; H -0.636 0.559 -2.429; H 0.159 1.962 -1.656"}}, {"species": "SMe", "name": "methanethiyl radical", "formula": "CH3S", "smiles": "C[S]", "spin": "doublet", "⟨S²⟩_in_ωB97M-V": 0.753}], "run_times": ["search over shapes, conformers and spins, with the learned potential OrbMol-v2, 3 runs (5 to 10 atoms): 11 to 41 s each on 4 vCPUs (AMD EPYC, Intel Xeon).", "PBE0-D3(BJ) relaxations and vibrations, in the DFT code, 3 runs (5 to 10 atoms): 32 to 113 s each on 4 vCPUs (AMD EPYC).", "single points in four functionals, with PBE0's charges and bond orders, in the DFT code, 3 runs (5 to 10 atoms): 24 to 90 s each on 4 vCPUs (AMD EPYC).", "CCSD(T) in a triple-zeta basis, and MP2 in a quadruple-zeta one, in the DFT code (10 atoms): 74 s on 8 vCPUs (AMD EPYC).", "CCSD(T) in a triple-zeta basis, and MP2 in a quadruple-zeta one, in the DFT code, 2 runs (5 atoms): 15 to 20 s each on 4 vCPUs (AMD EPYC).", "PBE0-D3(BJ) single points of the two unrelaxed fragments, in the DFT code (5 atoms): 8 s on 4 vCPUs (AMD EPYC)."]}